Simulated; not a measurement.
{"formula": "SrO2", "space_group": "I4/mmm", "property": "the cohesive energy", "method": {"name": "diffusion Monte Carlo on cohesion, starting from the crystal as relaxed in r²SCAN", "program": "QMCPACK 4.4.0; Quantum ESPRESSO 7.5", "as_run": ["QMCPACK calculated the energy by diffusion Monte Carlo, with the nodes of LDA's orbitals, for the structure that r²SCAN relaxed, and moved no atom."], "by_quantity": ["cohesive energy: diffusion Monte Carlo"], "in_general": "Fixed-node diffusion Monte Carlo on LDA's orbitals with ccECP pseudopotentials, extrapolated from two supercells and two time steps, without vibrations or spin–orbit coupling. In our tests this set-up missed twelve simple crystals' measurements without zero-point energy (Goldzak et al., 2022) by 0.05 eV per atom on average and 0.12 at most. r²SCAN's average was 0.06. This set-up missed some compounds of Ti or later groups' metals by up to 0.8. Quantum ESPRESSO gives the crystal's orbitals and size corrections, and QMCPACK its energy. The free atoms are QMCPACK's on PySCF's orbitals, or PySCF's alone for H, Li, Be, Na and Mg. Our own scripts extrapolate the energies.", "caveats": ["The error is that of the walks' statistics and of the extrapolation from two supercells to an endless crystal, with an allowance for the fixed nodes and the pseudopotentials. That allowance, 0.06 eV per atom, mostly cancels between two forms of one formula. But a run scatters by about 0.02, or about its statistical error where that is larger, and such scatter doesn't cancel."]}, "notes": ["QMCPACK calculated the energy by diffusion Monte Carlo, with the nodes of LDA's orbitals, for the structure that r²SCAN relaxed, and moved no atom.", "The error is that of the walks' statistics and of the extrapolation from two supercells to an endless crystal, with an allowance for the fixed nodes and the pseudopotentials. That allowance, 0.06 eV per atom, mostly cancels between two forms of one formula. But a run scatters by about 0.02, or about its statistical error where that is larger, and such scatter doesn't cancel. The statistical error is a chosen aim, which longer walks would lower."], "caution": "Some of these results are doubtful; see the notes after them.", "structure": {"cell": {"a": 3.538, "c": 6.675}, "sites": [["Sr", "2a", 0, 0, 0], ["O", "4e", 0, 0, 0.3885]], "relaxed_in": "r²SCAN", "starting_structure": "a measured one from the Crystallography Open Database"}, "values": {"cohesive_energy_by_diffusion_Monte_Carlo_in_eV_per_atom": 4.45, "correction_by_diffusion_Monte_Carlo_to_the_cohesive_energy_in_eV_per_atom": null}, "notes_on_the_results": {"notes": ["Cohesive energy by diffusion Monte Carlo: 4.45 ± 0.09 eV per atom, from free atoms with the same pseudopotentials, without zero-point motion.", "r²SCAN itself gives 4.58 eV per atom. The difference, −0.13, doesn't count as a correction, since this set-up may have a larger error for such a compound.", "The walks were in supercells of 9 and 36 atoms at a time step of 0.025 Ha⁻¹, and in the smaller at 0.05 too. Their cohesive energies were first corrected in LDA, by −0.349 and +0.019 eV per atom for their k-points, and by −0.839 and −0.210 for their size, after Kwee, Zhang and Krakauer (2008). The extrapolation to an endless crystal then changes the larger's by +0.058, and that to no time step by −0.080. The walks' statistics alone give an error of 0.020. This set-up makes bonds among N, O and F atoms too weak, so the cohesive energy of SrO₂ may be up to 0.11 eV per atom too low, beyond its error."], "on_the_method": {"caveats": ["This set-up makes bonds among N, O and F atoms too weak, so the cohesive energy of SrO₂ may be up to 0.11 eV per atom too low, beyond its error."], "uncertainty_of_the_calculation": {"cohesive energy": "0.09 eV per atom"}}}, "run_times": {"this_calculation": ["Quantum ESPRESSO, LDA ground states without and with the KZK finite-size correction (3 atoms, 6×6×6 k-mesh, 420 Ry cutoff): 41 s on 16 vCPUs (AMD EPYC)."]}}